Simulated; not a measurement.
{"formula": "SrNiF6", "space_group": "R-3m", "property": "relaxed structure and formation energy", "method": {"name": "r²SCAN+U (U = 2.4 eV on Ni)", "program": "dft", "known_error": "On oxides and halides with a U in our tests, it missed measured formation enthalpies by 0.03 eV per atom and volumes by 1% on average. Its competing phases and elements may have used one too. Put on one zero, their energies agreed within 0.13 meV per atom in nine of ten, but about one magnetic run in fifty ended in another state."}, "notes": ["A learned potential took the relaxation's first steps, and DFT finished it. No distortion of lower symmetry was looked for, except any that an order of spins or orbitals brings, so the crystal may be unstable against one.", "The hull is built from a list of measured and predicted phases of these elements, in the same method. Most of those were relaxed by a learned potential and then loosely by DFT, which in a few left the potential's cell as it was.", "The energies of the metals with a U, and of O₂, F₂ and Cl₂, each have a shift that is fitted to measured formation enthalpies.", "In our tests on fluorides of Cr and Co, the method favoured the metal's higher valence by about 0.2 eV per metal atom, which bears on the energy above the hull.", "The formation energy is relative to fcc Sr (ferromagnetic in r²SCAN, unlike the real metal; the moments lower that metal by about 8 meV per Sr atom), Ni's fitted energy and F₂'s fitted energy.", "In a compound of low-spin Fe, Co or Ni without moments, the gap in r²SCAN+U can be too wide as well as too narrow."], "structure": {"cell": {"a": 7.106, "c": 6.626}, "sites": [["Sr", "3a", 0, 0, 0], ["Ni", "3b", 0, 0, 0.5], ["F", "18h", 0.115, 0.885, 0.6615]], "relaxed_in": "r²SCAN+U (U = 2.4 eV on Ni)", "before_relaxation": {"source": "a measured one from the Crystallography Open Database", "space_group": "R-3m", "cell": {"a": 7.074, "c": 6.656}, "sites": [["Sr", "3a", 0, 0, 0], ["Ni", "3b", 0, 0, 0.5], ["F", "18h", 0.12, 0.88, 0.656]]}}, "values": {"formation_energy_eV_per_atom": -2.655, "energy_above_hull_meV_per_atom": 0, "band_gap_eV": 2.27, "gap_is_direct": true, "least_direct_gap_eV": 2.27, "density_g_per_cm3": 4.48, "volume_Å3_per_atom": 12.07, "magnetic_order": "none", "dimensions_of_bonding": 3, "is_polar": false, "nearest_neighbours_Å": {"Ni–F": 1.77, "Sr–F": 2.65}, "neighbours": {"Sr": "12 F (6 at 2.65 and 6 at 2.69 Å)", "Ni": "6 F at 1.77 Å [NiF₆ octahedron]", "F": "1 Ni at 1.77 Å and 2 Sr at 2.65 and 2.69 Å"}, "shortest_distances_of_other_pairs_Å": {"Sr–Ni": 3.31}, "lowest_mixture_of_other_formulas": [{"formula": "SrNiF5", "space_group": "P2_12_12_1", "share_of_atoms": 0.875, "formation_energy_eV_per_atom": -2.927, "structure_is_by_analogy": true}, {"formula": "F2", "share_of_atoms": 0.125}], "energy_above_that_mixture_meV_per_atom": -94}, "measured": ["Measured at an unlisted temperature: a = 7.074 Å and c = 6.656 Å (Hoppe, Journal of Fluorine Chemistry 11, 251, 1978; COD 1541846). The relaxed volume is 0.5% larger. In the measured cell, the relaxed fractional coordinates put every atom within 0.08 Å of its measured place.", "Measured: volume 12.02 Å³/atom (diffraction)."], "notes_on_the_results": {"notes": ["Through its 12 F, Sr shares faces with 2 Ni, edges with 6 Sr, and corners with 6 Ni. Through its 6 F, Ni shares faces with 2 Sr, and corners with 6 Sr.", "Another structure of this formula, one built by analogy with a form of CaNiF₆, in space group R-3, lies 35 meV per atom above the crystal.", "The relaxed crystal is itself among the listed phases, one from the Materials Project, and the Materials Project or the COD lists a sample in its space group.", "No lower state came from starting with parallel spins.", "Occupations of the d shells' natural orbitals, out of 1 for each spin, with U = 2.4 eV on Ni: Ni, 1.00 × 3, 0.46 × 2 in both spins.", "A run that starts from free atoms' orbitals, with high parallel spins, ends instead in another insulating state with moments of 2.4 μB. That lies 254 meV per atom above the lowest state that a search of the orbitals finds, with both on a starting guess that a learned potential had relaxed and DFT hadn't.", "The band gap is direct, at Γ."]}, "run_times": {"relaxation_and_ground_state": ["r²SCAN+U single point, 12 runs (8 atoms): from 7 s to 21 s (both of those: 100 k-points, spin-polarised) on 4 vCPUs (AMD EPYC), summing to 2.3 min.", "r²SCAN+U search for the lowest filling of the orbitals, 2 runs (8 atoms, 3×3×3 k-mesh, spin-polarised, light settings): 10 to 20 s each on 4 vCPUs (AMD EPYC).", "r²SCAN+U relaxation (8 atoms, 100 k-points, 6 steps): 8 s on 4 vCPUs (AMD EPYC).", "r²SCAN+U single point with band energies, 2 runs (8 atoms, 432 k-points): 8 s (bands at 14 k-points) and 15 s (bands at 82 k-points) on 4 vCPUs (AMD EPYC).", "Together these used 13 vCPU-minutes."]}}